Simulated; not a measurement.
{"material": "amorphous SiO₂/largely crystalline HfO₂ with an oxide layer of 50% Be and 50% Sn", "family": "dipole layers between amorphous silica and largely crystalline hafnia", "design": {"dopant": "Sn", "codopant": "Be", "share": 50}, "added_cations_1e14_per_cm2": {"Be": 3.63, "Sn": 3.63}, "method": "Learned potentials made this structure. NEP89 quenched the two films, and PET-MAD relaxed them, and then, with every mass set to 25 u, melted the middle of the stack at 5000 K, held it at 3200 K for 4.5 ps, cooled it to 1400 K in 9 ps and then to 100 K, and relaxed it. r²SCAN at 500 eV (PAW, Γ point, dipole correction) then relaxed it for up to 12 steps, towards 0.12 eV/Å. Atoms tagged 0 stayed where the potentials put them, and those tagged 2 moved as one body. The undoped stacks' and crystalline oxides' values were calculated beforehand in the DFT code, with the same PAW files. A threshold shift is the vacuum step of a blank, which is the same stack with a layer of HfO₂, less this stack's.", "check_against_measurements": "This method missed its check: for six elements, differences between mean shifts were 0.32 V off, where 0.25 was allowed and predicting no change gives 0.44. That supports a large change's direction, and not its size. The other quantities are unchecked. No measured shift was compared for Be. No measured shift was compared for Sn.", "limits": "There is no silicon channel, gate metal or fixed charge, and the layer was put at the interface by hand. The potentials have no explicit long-range electrostatics. PET-MAD's energies favour large dipoles more than r²SCAN's do, so it probably exaggerates differences between layers. The slab's free faces can set its gap. The melt's height is fixed by an assumed volume for each oxide, which the added thickness mostly repeats.", "note": "This is one small glass. Its step scatters from glass to glass by 0.6 to 1.2 V, depending on the layer, so only the mean of many is a prediction. A state's shares are as the DFT code divides it among the atoms, and another division would give other shares.", "zero_of_the_shifts": "The blank only adds HfO₂ to HfO₂, which should shift nothing, yet its vacuum step lies 0.26 ± 0.05 V from that of the stack with no layer, for an unknown cause. So the zero of these shifts is unsure by about that much, and those from the blank were mostly more negative than the measured ones.", "threshold_shift_of_all_cells_V": {"mean": -0.002, "standard_error": 0.074, "cells": 120, "mean_from_the_stack_with_no_layer": 0.257}, "left_out_of_the_mean_because": "the gap was under 0.2 eV", "r2SCAN": {"vacuum_step_hafnia_less_silica_eV": -1.844, "slab_gap_eV": 0.022, "highest_filled_state_shares": {"Si": 0.02, "O": 0.68, "Hf": 0.01, "Sn": 0.29, "Be": 0.0}, "lowest_empty_state_shares": {"Si": 0.0, "O": 0.91, "Hf": 0.04, "Sn": 0.05, "Be": 0.0}, "threshold_shift_V": -0.558, "largest_force_left_eV_per_angstrom": 0.064, "dopants": {"Be": {"effective_coordination_number": 3.14, "oxygen_bond_angstrom": 1.576, "share_of_its_oxygens_on_Si": 0.6, "share_of_its_oxygens_on_Hf": 0.3}, "Sn": {"effective_coordination_number": 5.07, "oxygen_bond_angstrom": 2.065, "share_of_its_oxygens_on_Si": 0.25, "share_of_its_oxygens_on_Hf": 0.8}}, "Si_O_Si_bridges": 39, "oxygens_on_one_Si": 18, "O_O_bonds": 0}, "structure_from_the_learned_potentials": {"cell_angstrom": [10.5, 10.5, 28.0], "elements": "Si O O O O O Si Si Si O O Si O O O O Si O Si O O Si Si O O O Si O O Si O O Si Si O Si O Si O O Si Si Si O O O O O Si O O O O O O O O O Si O O O Si O Si O Si O O O Si O Hf Hf Hf O O O O O O O O O O O O Hf Hf Hf O O Hf Hf Hf O Hf Hf O Hf Hf O O O O O Hf O O O Hf Hf O Hf O O O Hf O Hf O O O O O O O O Hf O O O O O O Hf Hf Hf O Hf O O O O Sn Sn Sn O O Be O O O O O Sn O Be Be Be O O O O", "tags": "11100010111010010101100000010100011110001100100101010010101101101001010122221122211221111112112221212121112211112111221221111222221221212221112211111111111111111111", "positions_angstrom": [[8.925, 4.951, 11.268], [8.838, 5.141, 9.657], [4.684, 0.603, 10.029], [1.648, 9.165, 5.434], [3.771, 7.743, 5.056], [7.476, 1.032, 5.697], [3.501, 3.461, 12.126], [8.667, 5.42, 8.11], [5.146, 8.632, 15.821], [3.233, 3.387, 13.694], [5.056, 3.817, 11.819], [5.131, 8.196, 5.843], [0.615, 0.27, 12.802], [7.151, 5.95, 7.99], [3.136, 3.356, 6.999], [1.954, 1.583, 15.494], [9.757, 3.975, 6.088], [4.814, 9.979, 16.718], [4.71, 3.02, 6.971], [3.038, 2.086, 11.369], [1.649, 4.355, 9.176], [0.182, 9.459, 6.05], [2.316, 7.725, 5.752], [6.136, 0.165, 7.719], [9.752, 8.157, 5.713], [8.655, 4.036, 7.276], [6.038, 0.501, 6.16], [2.474, 9.942, 10.522], [9.465, 2.635, 5.283], [1.246, 4.935, 10.646], [4.958, 1.707, 6.033], [1.26, 6.576, 5.333], [10.224, 6.617, 5.898], [7.302, 0.749, 11.388], [4.716, 4.718, 16.895], [3.47, 0.53, 11.133], [0.039, 3.916, 14.544], [5.891, 5.716, 7.001], [1.317, 1.88, 8.301], [0.708, 3.971, 6.805], [5.745, 1.24, 8.997], [3.364, 9.036, 13.377], [0.189, 0.71, 8.46], [9.818, 6.382, 7.469], [6.495, 1.73, 12.387], [0.458, 9.828, 7.626], [9.933, 0.17, 5.334], [7.107, 1.379, 9.862], [9.016, 1.282, 6.05], [2.558, 4.704, 11.59], [6.062, 6.858, 5.827], [0.002, 0.41, 10.005], [9.345, 1.273, 7.671], [4.539, 5.926, 7.893], [3.63, 7.578, 9.704], [2.402, 7.455, 7.362], [10.423, 4.269, 11.352], [9.585, 5.311, 5.16], [9.461, 4.765, 15.387], [3.018, 7.946, 12.186], [4.741, 8.423, 7.414], [3.84, 10.403, 12.634], [10.176, 10.456, 11.543], [5.104, 2.772, 8.516], [6.419, 3.343, 12.593], [5.697, 9.625, 5.337], [1.774, 3.389, 7.87], [7.723, 4.068, 11.886], [5.662, 4.224, 6.402], [8.91, 6.486, 11.834], [3.788, 7.325, 8.169], [8.848, 0.844, 11.819], [4.53, 4.568, 22.504], [8.03, 9.82, 22.522], [6.28, 1.903, 21.407], [8.03, 0.788, 21.13], [2.859, 7.396, 19.225], [4.504, 7.568, 16.951], [6.282, 8.526, 22.892], [4.531, 3.315, 20.919], [8.034, 8.57, 20.937], [0.838, 2.038, 17.936], [7.077, 6.152, 16.888], [6.278, 5.715, 22.937], [6.277, 0.469, 22.943], [9.621, 1.119, 15.609], [6.076, 2.06, 19.355], [3.056, 5.994, 17.249], [4.469, 8.708, 18.787], [8.336, 7.428, 15.653], [6.307, 7.397, 19.217], [4.53, 0.787, 21.122], [6.607, 4.375, 15.955], [2.526, 1.021, 17.515], [4.53, 9.822, 22.519], [1.03, 0.789, 21.123], [1.03, 4.569, 22.51], [8.258, 3.714, 18.709], [4.532, 8.567, 20.936], [6.091, 0.925, 17.667], [8.029, 4.567, 22.508], [8.77, 3.972, 16.619], [2.78, 0.472, 22.94], [0.778, 6.914, 13.141], [6.807, 2.772, 17.123], [9.128, 2.008, 19.141], [2.782, 7.158, 21.416], [9.777, 3.276, 22.883], [0.935, 10.096, 16.99], [6.095, 9.899, 19.065], [4.675, 3.516, 18.709], [0.947, 8.588, 18.696], [9.783, 8.528, 22.893], [8.09, 8.981, 18.897], [2.494, 5.841, 15.211], [1.804, 4.278, 16.994], [8.031, 6.043, 21.124], [9.779, 1.906, 21.411], [1.571, 7.484, 17.064], [9.782, 7.159, 21.418], [2.782, 5.716, 22.937], [2.842, 9.933, 18.756], [6.433, 4.733, 18.989], [9.908, 9.981, 19.076], [2.85, 2.262, 19.287], [2.781, 3.276, 22.875], [1.026, 3.316, 20.925], [9.781, 0.471, 22.944], [2.78, 1.905, 21.406], [8.03, 3.316, 20.922], [3.049, 4.829, 19.014], [9.78, 5.716, 22.938], [1.032, 6.04, 21.123], [9.891, 7.488, 19.412], [1.031, 8.566, 20.936], [1.899, 3.626, 15.104], [1.03, 9.823, 22.518], [6.281, 7.158, 21.416], [6.279, 3.274, 22.876], [0.539, 0.071, 14.82], [9.979, 4.613, 19.008], [10.13, 6.159, 15.869], [4.532, 6.041, 21.119], [2.78, 8.528, 22.89], [7.968, 8.21, 10.49], [9.752, 0.853, 17.572], [1.082, 7.343, 15.076], [9.844, 8.824, 11.46], [7.894, 0.083, 17.499], [1.931, 6.836, 12.144], [4.512, 8.476, 14.351], [4.307, 1.993, 17.298], [2.116, 9.099, 14.441], [1.057, 6.558, 10.807], [8.789, 8.1, 17.348], [1.268, 3.769, 18.901], [6.7, 8.514, 15.497], [6.546, 6.151, 18.336], [2.974, 8.508, 10.652], [10.297, 7.282, 11.93], [8.121, 5.425, 14.689], [9.985, 8.673, 14.925], [6.913, 9.68, 11.438], [6.258, 3.628, 14.162]]}, "structure_after_r2SCAN": {"cell_angstrom": [10.5, 10.5, 28.0], "elements": "Si O O O O O Si Si Si O O Si O O O O Si O Si O O Si Si O O O Si O O Si O O Si Si O Si O Si O O Si Si Si O O O O O Si O O O O O O O O O Si O O O Si O Si O Si O O O Si O Hf Hf Hf O O O O O O O O O O O O Hf Hf Hf O O Hf Hf Hf O Hf Hf O Hf Hf O O O O O Hf O O O Hf Hf O Hf O O O Hf O Hf O O O O O O O O Hf O O O O O O Hf Hf Hf O Hf O O O O Sn Sn Sn O O Be O O O O O Sn O Be Be Be O O O O", "tags": "11100010111010010101100000010100011110001100100101010010101101101001010122221122211221111112112221212121112211112111221221111222221221212221112211111111111111111111", "positions_angstrom": [[9.056, 4.969, 11.244], [8.891, 5.185, 9.66], [4.769, 0.609, 10.032], [1.648, 9.165, 5.434], [3.771, 7.743, 5.056], [7.476, 1.032, 5.697], [3.664, 3.544, 12.014], [8.667, 5.42, 8.11], [5.471, 8.737, 15.696], [3.469, 3.472, 13.591], [5.222, 3.868, 11.69], [5.131, 8.196, 5.843], [0.762, 0.348, 12.745], [7.151, 5.95, 7.99], [3.136, 3.356, 6.999], [2.256, 1.687, 15.413], [9.757, 3.975, 6.088], [5.178, 10.09, 16.581], [4.71, 3.02, 6.971], [3.13, 2.178, 11.294], [1.718, 4.377, 9.161], [0.182, 9.459, 6.05], [2.316, 7.725, 5.752], [6.136, 0.165, 7.719], [9.752, 8.157, 5.713], [8.655, 4.036, 7.276], [6.038, 0.501, 6.16], [2.529, 10.017, 10.523], [9.465, 2.635, 5.283], [1.37, 4.997, 10.606], [4.958, 1.707, 6.033], [1.26, 6.576, 5.333], [10.224, 6.617, 5.898], [7.374, 0.771, 11.371], [5.035, 4.828, 16.818], [3.544, 0.607, 11.099], [0.332, 4.0, 14.456], [5.891, 5.716, 7.001], [1.317, 1.88, 8.301], [0.708, 3.971, 6.805], [5.792, 1.257, 8.974], [3.598, 9.109, 13.311], [0.189, 0.71, 8.46], [9.818, 6.382, 7.469], [6.597, 1.767, 12.384], [0.458, 9.828, 7.626], [9.933, 0.17, 5.334], [7.167, 1.378, 9.85], [9.016, 1.282, 6.05], [2.711, 4.809, 11.532], [6.062, 6.858, 5.827], [0.01, 0.405, 10.003], [9.345, 1.273, 7.671], [4.539, 5.926, 7.893], [3.643, 7.6, 9.703], [2.402, 7.455, 7.362], [10.559, 4.324, 11.331], [9.585, 5.311, 5.16], [9.761, 4.847, 15.304], [3.207, 8.013, 12.15], [4.741, 8.423, 7.414], [3.974, 10.508, 12.59], [10.265, 10.489, 11.546], [5.104, 2.772, 8.516], [6.544, 3.39, 12.529], [5.697, 9.625, 5.337], [1.774, 3.389, 7.87], [7.881, 4.071, 11.864], [5.662, 4.224, 6.402], [9.062, 6.522, 11.826], [3.788, 7.325, 8.169], [8.91, 0.816, 11.856], [4.875, 4.666, 22.389], [8.375, 9.919, 22.407], [6.625, 2.002, 21.292], [8.375, 0.887, 21.015], [3.215, 7.519, 19.098], [4.839, 7.68, 16.83], [6.627, 8.624, 22.776], [4.876, 3.413, 20.804], [8.379, 8.668, 20.822], [1.173, 2.158, 17.833], [7.366, 6.268, 16.757], [6.623, 5.814, 22.822], [6.622, 0.568, 22.828], [9.926, 1.233, 15.533], [6.465, 2.204, 19.22], [3.386, 6.098, 17.158], [4.835, 8.807, 18.687], [8.636, 7.494, 15.564], [6.657, 7.525, 19.079], [4.875, 0.886, 21.007], [6.899, 4.468, 15.848], [2.872, 1.16, 17.409], [4.875, 9.92, 22.404], [1.375, 0.887, 21.008], [1.375, 4.668, 22.394], [8.544, 3.8, 18.639], [4.877, 8.666, 20.82], [6.426, 1.036, 17.535], [8.374, 4.666, 22.392], [9.084, 4.089, 16.559], [3.125, 0.57, 22.825], [0.996, 6.953, 13.1], [7.152, 2.854, 16.978], [9.504, 2.128, 19.051], [3.127, 7.256, 21.301], [10.122, 3.374, 22.767], [1.281, 10.211, 16.91], [6.422, 10.046, 18.968], [4.994, 3.625, 18.63], [1.389, 8.771, 18.538], [10.128, 8.627, 22.778], [8.383, 9.132, 18.814], [2.792, 5.935, 15.126], [2.102, 4.404, 16.916], [8.376, 6.142, 21.009], [10.124, 2.005, 21.296], [1.895, 7.596, 16.961], [10.127, 7.257, 21.302], [3.127, 5.815, 22.822], [3.201, 10.045, 18.619], [6.756, 4.858, 18.866], [10.243, 10.066, 18.974], [3.191, 2.38, 19.164], [3.126, 3.375, 22.76], [1.37, 3.414, 20.81], [10.126, 0.57, 22.829], [3.125, 2.003, 21.29], [8.375, 3.414, 20.807], [3.361, 4.954, 18.927], [10.125, 5.815, 22.822], [1.377, 6.139, 21.008], [10.279, 7.608, 19.261], [1.376, 8.665, 20.82], [2.184, 3.74, 15.024], [1.375, 9.921, 22.403], [6.626, 7.257, 21.3], [6.624, 3.372, 22.761], [0.835, 0.171, 14.742], [10.278, 4.727, 18.945], [10.418, 6.244, 15.798], [4.876, 6.139, 21.003], [3.125, 8.627, 22.774], [8.116, 8.207, 10.64], [10.091, 0.967, 17.491], [1.367, 7.425, 15.002], [9.957, 8.843, 11.514], [8.235, 0.168, 17.379], [2.148, 6.858, 12.081], [4.805, 8.58, 14.238], [4.655, 2.108, 17.199], [2.383, 9.179, 14.405], [1.175, 6.62, 10.778], [9.109, 8.145, 17.309], [1.583, 3.888, 18.81], [7.03, 8.608, 15.362], [6.867, 6.265, 18.213], [3.066, 8.597, 10.62], [10.505, 7.296, 11.894], [8.425, 5.5, 14.583], [10.262, 8.778, 14.897], [6.976, 9.682, 11.447], [6.403, 3.77, 14.081]]}, "run_times": ["melt and quench of 2 cells with the learned potential PET-MAD, 64 runs (164 atoms): 2,167 to 7,486 s each on 4 vCPUs (AMD EPYC, Intel Xeon).", "r²SCAN relaxation, 128 runs (164 atoms): 135 to 988 s each on 16 vCPUs (AMD EPYC, Intel Xeon).", "HSE06 single point, 4 runs (164 atoms): 730 to 1,393 s each on 16 vCPUs (AMD EPYC, Intel Xeon)."]}